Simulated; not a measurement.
{"formula": "NaCuTiSe3", "space_group": "P2_1/m", "property": "electric field gradients and quadrupole couplings", "method": {"name": "r²SCAN", "program": "dft", "known_error": "In our tests on 74 crystals, 83 quadrupole couplings of various elements lay typically 10% from the measured ones, and within 25% four times in five, though small ones can be far off."}, "notes": ["The gradients are for atoms at rest. Vzz is the tensor's principal value of largest size. A coupling is the size of eQVzz/h, for the isotope's tabulated quadrupole moment Q (Stone, IAEA, INDC(NDS)-0833, 2021). A site's number counts its element's sites in the structure's order.", "The remaining notes are on the crystal's structure and ground state.", "r²SCAN puts Cu's and Ag's filled d levels too high, so such a compound's gap is typically 0.6 to 1.1 eV too narrow, and can close."], "caution": "Some of these results are doubtful; see the notes after them.", "values": {"sites": {"Na": {"Vzz_1e21_V_per_m2": 0.44, "asymmetry": 0.09, "isotope": "23Na", "quadrupole_coupling_size_MHz": 1.11, "highest_NQR_line_MHz": 0.558}, "Cu": {"Vzz_1e21_V_per_m2": 1.29, "asymmetry": 0.27, "Vzz_axis": "at 24° to its shortest bond (to Se)", "isotope": "63Cu", "quadrupole_coupling_size_MHz": 6.86, "highest_NQR_line_MHz": 3.47}, "Ti": {"Vzz_1e21_V_per_m2": -2.0, "asymmetry": 0.32, "isotope": "49Ti", "quadrupole_coupling_size_MHz": 11.9, "highest_NQR_line_MHz": 2.53}, "Se1": {"Vzz_1e21_V_per_m2": 7.37, "asymmetry": 0.56}, "Se2": {"Vzz_1e21_V_per_m2": -3.95, "asymmetry": 0.6}, "Se3": {"Vzz_1e21_V_per_m2": 9.66, "asymmetry": 0.88}}}, "structure": {"cell": {"a": 7.67, "b": 3.716, "c": 9.302, "beta": 108.53}, "sites": [["Na", "2e", 0.2451, 0.25, 0.2802], ["Cu", "2e", 0.081, 0.25, 0.5977], ["Ti", "2e", 0.6917, 0.25, 0.1712], ["Se", "2e", 0.0887, 0.25, 0.8543], ["Se", "2e", 0.559, 0.25, 0.8673], ["Se", "2e", 0.7405, 0.25, 0.4508]], "relaxed_in": "r²SCAN", "starting_structure": "a calculated one from the Alexandria database"}, "ground_state": {"method": "r²SCAN", "program": "dft", "energy_above_hull_meV_per_atom": 0, "magnetic_order": "none"}, "notes_on_the_results": {"notes": ["By Löwdin's projections, Cu's d orbitals hold 9.75 electrons, and dxy + dx²−y² − (dxz + dyz)/2 − dz² is +0.03, with z along the axis of Vzz. These counts move charge from anions to cations, so they compare only between sites with like neighbours, and to about 0.03 electron. A positive imbalance makes Vzz more positive, but uneven p orbitals, which aren't counted, often outweigh it.", "Where the asymmetry is near 1, Vzz's sign and axis say little."]}, "run_times": {"this_property": ["r²SCAN single point with electric field gradients (12 atoms, 168 k-points): 20 s on 4 vCPUs (AMD EPYC).", "r²SCAN single point (12 atoms, 168 k-points): 28 s on 4 vCPUs (AMD EPYC).", "Together these used 3.2 vCPU-minutes."]}}